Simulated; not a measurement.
{"formula": "ZrCu2", "space_group": "I4/mmm", "property": "Bader charges", "method": {"name": "r²SCAN, with Bader's analysis of the density", "program": "our DFT code", "known_error": "In our tests on over 100 crystals, our DFT code's and VASP's mean charges of an element differed by 0.01 e in the median, and by about 0.3 e at most, in perchlorates, where our DFT code's match a calculation with all the electrons."}, "notes": ["A Bader charge is not an oxidation state: in a salt it's usually smaller, and in an alloy it also counts how the atoms share the space.", "Our own script averages the atoms' charges, and gives any maximum of the density on a bond between two like atoms of a non-metal or metalloid to those atoms.", "Electrons between the atoms, as in an electride, count as an atom's unless the density has a maximum there."], "caution": "The crystal's structure or ground state is in some doubt; see the notes after the results.", "values": {"mean_charges_e": {"Zr": 1.35, "Cu": -0.68}, "mean_basin_volumes_Å3": {"Zr": 14.7, "Cu": 15.5}}, "structure": {"cell": {"a": 3.285, "c": 8.48}, "sites": [["Zr", "2a", 0, 0, 0], ["Cu", "4e", 0, 0, 0.3191]], "relaxed_in": "r²SCAN", "starting_structure": "a calculated one from the Alexandria database"}, "ground_state": {"method": "r²SCAN", "program": "our DFT code", "energy_above_hull_meV_per_atom": 68, "magnetic_order": "none"}, "notes_on_the_results": {"notes": ["The remaining notes are on the crystal's structure and ground state.", "Another structure of this formula, one from Alexandria in space group P6/mmm, lies 45 meV per atom below the crystal."]}, "run_times": {"this_property": ["Our DFT code, r²SCAN single point with Bader charges (3 atoms, 4,608 k-points): 21 s on 4 vCPUs (Intel Xeon)."]}}